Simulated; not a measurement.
{"formula": "ScTiSe3", "space_group": "C2/m", "property": "plasma frequency and Fermi velocity", "method": {"name": "r²SCAN", "program": "The DFT code and BoltzTraP2 26.3.1", "known_error": "In our tests on 28 metals, its plasma frequencies missed the measured ones by 13% in the median and were mostly too high, most of all in the magnets Fe and FeSn, at 1.7 and 2.6 times the measured."}, "notes": ["BoltzTraP2 interpolated the bands from 330 irreducible k-points. The sums over the Fermi surface are at 300 K, without spin–orbit coupling. The plasma frequency is Drude's, unscreened. All electrons are taken to have one mean free path λ, which isn't calculated. Correlations that make electrons heavier are left out.", "These are the figures of the magnetic order that is given, and can change much with that order.", "The remaining notes are on the crystal's structure and ground state.", "r²SCAN can give a metal moments that are too large, or that the real one lacks, and can choose the wrong order."], "caution": "Some of these results are doubtful; see the notes after them.", "structure": {"cell": {"a": 6.495, "b": 11.466, "c": 6.466, "beta": 109.24}, "sites": [["Sc", "4g", 0, 0.1663, 0], ["Ti", "4h", 0, 0.3472, 0.5], ["Se", "4i", 0.2601, 0, 0.25], ["Se", "8j", 0.2426, 0.1755, 0.7367]], "relaxed_in": "r²SCAN", "starting_structure": "a calculated one from the Alexandria database"}, "values": {"plasma_frequency_eV": 0.53, "rms_fermi_velocity_1e5_m_per_s": 1.37, "resistivity_times_mean_free_path_1e-16_ohm_m2": 251, "lowest_plasma_frequency_eV": 0.48, "highest_plasma_frequency_eV": 0.6, "resistivity_times_mean_free_path_along_best_axis_1e-16_ohm_m2": 198, "resistivity_times_mean_free_path_along_worst_axis_1e-16_ohm_m2": 297}, "ground_state": {"method": "r²SCAN", "program": "dft", "energy_above_hull_meV_per_atom": 76, "magnetic_order": "antiferromagnetic"}, "notes_on_the_results": {"notes": ["The plasma frequency is 0.60 eV along b, 0.50 at 13° from [10−1] and 0.48 at 14° from [101], with a root mean square of 0.53. On their own k-mesh, these sums have 0.13 states per eV and atom at the Fermi level.", "The resistivity times λ is 198 × 10⁻¹⁶ Ω m² along b, 285 at 15° from [10−1] and 297 at 15° from [101], with a harmonic mean of 251.", "In this method it has few carriers, whose number rests on a slight overlap of the bands, so these figures are only rough.", "The remaining notes are on the crystal's structure and ground state.", "The ground state's bands, in r²SCAN, touch or overlap only slightly, and that functional can close a real gap."]}, "run_times": {"this_property": ["r²SCAN single point with band energies, 5 runs (20 atoms, 256 k-points, spin-polarised): from 1.9 min to 6.0 min (both of those: bands at 320 k-points) on 16 vCPUs, summing to 15 min.", "BoltzTraP2, band interpolation and Boltzmann transport, 3 runs (20 atoms, 12 bands): from 3 s (47 irreducible k-points) to 4 s (141 irreducible k-points) on 4 vCPUs (AMD EPYC), summing to 10 s.", "Together these used 4.0 vCPU-hours."]}}